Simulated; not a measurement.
{"what": "Modifying a surface, as before an etch: added H, on bare GaAs(110)", "coverage": "24 H atoms in the cell, which is 17.7 per nm², or 4 for each (1×1) cell of the unreconstructed face", "series": "The coverage changes, through 2, 4, 6, 8, 12, 16, 18 and 24 in the cell.", "method": "Plane-wave PAW DFT in our DFT code, with a smooth cutoff centred on 570 eV, a Γ-centred 3×3 mesh, a dipole correction, and Gaussian smearing of 0.02 eV, extrapolated to zero. Slabs and gases were relaxed in r²SCAN+rVV10. RPBE, rev-vdW-DF2 and HSE06 are single points on the r²SCAN+rVV10 structures and lattice, and of those only rev-vdW-DF2 has dispersion. The cell keeps the untreated lattice, so a modified layer can be strained. Energies have no zero-point, thermal or spin–orbit terms, and none is a barrier. Each slab's energy had a search for lower electronic states, spin-polarised ones included (a lighter one in HSE06). Each gas is the lowest of a few shapes, in each functional's own lowest spin, which needn't be the measured ground state.", "starting_surface": "Ga₃₀As₃₀, over 135.3 Å². The slab was cut from the bulk crystal, with 5 atomic layers and a bare, relaxed back. The lowest 2 are held.", "search": "Basin hopping with short anneals, on the learned potentials PET-MAD-XS and PET-MAD-S (1.6), which have no spin, tried 22,146 structures, with the added atoms on the surface, in its bonds and beneath it. From the lowest, 400 more were tried on another learned potential. In at least one round the lowest there didn't count, as part of its layer had come off or stood too high. The lowest structures on like materials and with other added elements were also tried here, first on a learned potential. The surface's own atoms could move, but none was added or lost. A structure didn't count if a molecule had come off (but for a hydride that hydrogen bonds hold), if two like added atoms had bonded, if one lay among the held atoms, or if it stood over 6 Å above the starting top. DFT calculated 20 of them and relaxed 19, with PET-MAD-S choosing the optimiser's steps. The lowest in this cell needn't be the real surface's form, nor one that it can reach.", "known_errors": "This kind's check against measurements passed for structures, and missed for energies and levels. In r²SCAN+rVV10, 25 bond lengths of adatoms on metals, Si and Ge were off by a mean 1.3% (0.03 Å), and the commonest site was right in all 30 layers, though for I on Ni(100) the lowest structure was a rebuilt one, and not the measured overlayer. It overbound H, O, Cl and I on metals by a mean 12% of the bond to the free atom (0.41 eV in 14 cases, against a mark of 8%), and by 28% in the four with a halogen. On those 14, rev-vdW-DF2 erred by 12% and RPBE by 5%. They take the lowest calculated coverage, which can be below the measured one. In r²SCAN+rVV10, eight changes of a work function, ionisation energy or electron affinity were off by a mean 38% (0.51 eV, against a mark of 25%), and 11 of 12 measured signs were right. The largest error was 87% (2.6 eV), for O on diamond, where the search found a rebuilt layer that the real surface needn't have. No binding energy was checked on a semiconductor. Against nine measured enthalpies of reactions among main-group gases, the bare electronic energies were off by a mean 2% (0.16 eV) in r²SCAN+rVV10, 8% in RPBE, 5% in rev-vdW-DF2 and 2% in HSE06. Against four of tungsten's fluorides, which also lack spin–orbit coupling, r²SCAN+rVV10 overbound by a mean 7% (0.9 eV). Removal energies haven't been checked against measurements, and aren't etch rates. They can jump by several eV between coverages, with how well the hole heals. Of about 1,600 whose remaining atoms another calculation also reached, a fifth were over 10% lower with the rest in its lowest known form. RPBE's removal energies can be far below the others'. In one test each on Si, TiN and HfO₂, relaxing the slabs in RPBE at its own volume raised them by 1, 5 and 19% (up to 0.65 eV), which closed under a fifth of that difference. A second search, twice as hard and from another seed, ended over 0.05 eV a cell above or below the first in 3 of 78 plain overlayers, and in 33 of 76 rebuilt layers. Those 33 differed by a median 3% of the mean reaction energy (0.04 eV), and four by over 10%. On the same structures and one k-point, VASP differed from our DFT code by a mean 0.7% in both 173 reaction energies (0.01 eV) and 100 removal energies (0.03 eV). Lower structures can still have been missed. A rebuilt layer's shift of levels depends on the structure that its search ended in, which all the methods share. In 76 such layers a second search moved it by a mean 22% (0.24 eV) in r²SCAN+rVV10, and by up to 2 eV, with a change of sign. It moved 78 plain overlayers' shifts by a mean 4%, and seven of those by 0.05 to 0.5 eV.", "lowest_structure_in_r²SCAN+rVV10": "Back bonds broken in the cell: 8. Added atoms that lie beneath a neighbour: 3. Atoms other than H, N, O, S and halogens that lie over 1.2 Å from the starting places that they best match: 2 As (up to 5.1 Å; 2 lifted by over 1.5 Å, and at most 3.3) and 2 Ga (up to 6.2 Å; 2 lifted by over 1.5 Å, and at most 3.1). New bonds among the surface's own atoms: 1 As–Ga.", "reaction_energies_eV (negative is downhill)": [{"reaction": "1/2 H₂(g) → H(surface)", "mean_from_the_starting_surface": {"r²SCAN+rVV10": 0.11, "RPBE": 0.21, "rev-vdW-DF2": 0.16, "HSE06": 0.11}, "methods_on_its_sign": "they agree", "mean_from_18_to_24_in_the_cell": {"r²SCAN+rVV10": 0.41, "RPBE": 0.43, "rev-vdW-DF2": 0.4, "HSE06": 0.4}}, {"reaction": "H(g) → H(surface)", "mean_from_the_starting_surface": {"r²SCAN+rVV10": -2.23, "RPBE": -2.08, "rev-vdW-DF2": -2.27, "HSE06": -2.15}, "methods_on_its_sign": "they agree"}], "taking_off_an_atom": {"about": "The energy to take one atom of the surface into the gas, alone or with ligands from within 5 Å. PET-MAD-S ranked up to 12 unlike atoms that have enough within that reach, mostly with only their own and the nearest others, and DFT relaxed what the easiest of those left behind. That had no further search, so each value is an upper bound on its reaction's energy in this cell. A lone atom was taken from a modified site. Bonds and moves are net changes, since a like atom can drop into the hole. Only these products were tried.", "from_this_surface": [{"leaves_as": "GaH₂(g)", "its_unpaired_electrons_in_r²SCAN+rVV10": 1, "energy_eV": {"r²SCAN+rVV10": 4.0, "RPBE": 2.85, "rev-vdW-DF2": 3.46, "HSE06": 3.91}, "methods_on_the_sign": "they agree", "bonds_cut": {"As–Ga": 2}, "its_ligands": "It had 2 of its 2 ligands already.", "atoms_tried": 5, "largest_move_of_the_rest_Å": 0.79, "doubts": ["Some of these results are doubtful; see the notes after them."], "notes_on_the_results": {"doubts": ["It has little or no gap in r²SCAN+rVV10, and the mesh was chosen for a slab with one."]}}, {"leaves_as": "GaH₃(g)", "its_unpaired_electrons_in_r²SCAN+rVV10": 0, "energy_eV": {"r²SCAN+rVV10": 2.81, "RPBE": 1.54, "rev-vdW-DF2": 2.32, "HSE06": 2.38}, "methods_on_the_sign": "they agree", "bonds_cut": {"As–Ga": 2, "As–H": 1}, "net_bonds_gained_by_the_rest": {"As–As": 1}, "its_ligands": "It had 2 of its 3 ligands, and took 1 from other atoms.", "atoms_tried": 5, "largest_move_of_the_rest_Å": 2.19}, {"leaves_as": "AsH₃(g)", "its_unpaired_electrons_in_r²SCAN+rVV10": 0, "energy_eV": {"r²SCAN+rVV10": 0.23, "RPBE": -0.35, "rev-vdW-DF2": 0.18, "HSE06": -0.05}, "methods_on_the_sign": "they disagree, though the two with dispersion agree", "bonds_cut": {"As–Ga": 1}, "net_bonds_gained_by_the_rest": {"As–Ga": 1}, "its_ligands": "It had 3 of its 3 ligands already.", "atoms_tried": 6, "largest_move_of_the_rest_Å": 2.27}], "from_the_starting_surface": [{"leaves_as": "Ga(g)", "its_unpaired_electrons_in_r²SCAN+rVV10": 1, "energy_eV": {"r²SCAN+rVV10": 5.01, "RPBE": 3.89, "rev-vdW-DF2": 4.36, "HSE06": 4.7}, "methods_on_the_sign": "they agree", "bonds_cut": {"As–Ga": 3}, "net_bonds_gained_by_the_rest": {"As–As": 1}, "atoms_tried": 2, "largest_move_of_the_rest_Å": 1.27}]}, "the_modified_layer": {"about": "All in r²SCAN+rVV10, as means over each group. For the surface's own atoms, two numbers are the values before and after the modification. Bonds are judged by distance. A back bond joins two of the starting surface's atoms, other than H and terminal groups, and counts as broken once it's 25% longer or another atom has gone into it. ICOHP (more negative for a stronger covalent bond, and not a bond energy) and the bond order ICOBI come from our DFT code's own, still provisional projection, and compare only between bonds of the same elements. Bader's charges are left out where their basins are in doubt. Löwdin's depend on the projection, and show only trends.", "added_atoms": [{"atoms": "11 H, bonded to 1 As", "height_over_those_Å": 0.88, "Bader_charge_e": -0.21, "Löwdin_charge_e": 0.04, "H–As": {"length_Å": 1.509, "ICOHP_eV": -6.12, "ICOBI": 0.95}}, {"atoms": "10 H, bonded to 1 Ga", "height_over_those_Å": 0.87, "Bader_charge_e": -0.36, "Löwdin_charge_e": -0.1, "H–Ga": {"length_Å": 1.551, "ICOHP_eV": -5.82, "ICOBI": 0.91}}, {"atoms": "1 H, bonded to 2 Ga, with at least one of those over 0.6 Å above it", "height_over_those_Å": -0.19, "Bader_charge_e": -0.46, "Löwdin_charge_e": -0.12, "H–Ga": {"length_Å": 1.701, "ICOHP_eV": -3.41, "ICOBI": 0.47}}, {"atoms": "1 H, bonded to 1 Ga, with at least one of those over 0.6 Å above it", "height_over_those_Å": -1.23, "Bader_charge_e": -0.34, "Löwdin_charge_e": -0.09, "H–Ga": {"length_Å": 1.532, "ICOHP_eV": -5.78, "ICOBI": 0.94}}, {"atoms": "1 H, bonded to 1 As, with at least one of those over 0.6 Å above it", "height_over_those_Å": -1.02, "Bader_charge_e": -0.18, "Löwdin_charge_e": 0.05, "H–As": {"length_Å": 1.496, "ICOHP_eV": -6.3, "ICOBI": 0.95}}], "lowest_and_highest_added_atom_over_the_starting_top_Å": [-1.14, 4.76], "mean_distance_to_the_nearest_like_added_atom_Å": {"H": 2.39}, "the_surface's_atoms": [{"atoms": "5 As, bonded to 1 H of the added atoms", "rise_Å": -0.21, "Bader_charge_e": [-0.68, -0.31], "change_of_Löwdin_charge_e": 0.12, "back_bonds_an_atom": {"before": 3.4, "kept": 2.8, "broken": 0.6}, "kept_back_bonds": {"to": "Ga", "length_Å": [2.445, 2.451], "ICOHP_eV": [-5.08, -5.0], "ICOBI": [0.868, 0.829]}}, {"atoms": "1 As, bonded to 2 H of the added atoms", "rise_Å": -0.3, "Bader_charge_e": [-0.63, 0.18], "change_of_Löwdin_charge_e": 0.33, "back_bonds_an_atom": {"before": 3.0, "kept": 2.0, "broken": 1.0}, "kept_back_bonds": {"to": "Ga", "length_Å": [2.444, 2.483], "ICOHP_eV": [-5.09, -4.7], "ICOBI": [0.907, 0.772]}}, {"atoms": "1 lifted As, bonded to 2 H of the added atoms", "rise_Å": 3.27, "Bader_charge_e": [-0.63, 0.17], "change_of_Löwdin_charge_e": 0.29, "back_bonds_an_atom": {"before": 3.0, "kept": 1.0, "broken": 2.0, "new": {"Ga": 1.0}}, "kept_back_bonds": {"to": "Ga", "length_Å": [2.417, 2.495], "ICOHP_eV": [-5.55, -4.5], "ICOBI": [0.986, 0.765]}}, {"atoms": "1 lifted As, bonded to 3 H of the added atoms", "rise_Å": 1.64, "Bader_charge_e": [-0.63, 0.74], "change_of_Löwdin_charge_e": 0.53, "back_bonds_an_atom": {"before": 3.0, "kept": 1.0, "broken": 2.0}, "kept_back_bonds": {"to": "Ga", "length_Å": [2.417, 2.54], "ICOHP_eV": [-5.55, -3.97], "ICOBI": [0.986, 0.676]}}, {"atoms": "4 Ga, bonded to 1 H of the added atoms", "rise_Å": 0.24, "Bader_charge_e": [0.7, 0.87], "change_of_Löwdin_charge_e": -0.06, "back_bonds_an_atom": {"before": 3.5, "kept": 3.0, "broken": 0.5}, "kept_back_bonds": {"to": "As", "length_Å": [2.438, 2.453], "ICOHP_eV": [-5.17, -4.87], "ICOBI": [0.862, 0.819]}}, {"atoms": "2 Ga, bonded to 2 H of the added atoms", "rise_Å": 0.62, "Bader_charge_e": [0.68, 0.96], "change_of_Löwdin_charge_e": -0.1, "back_bonds_an_atom": {"before": 3.0, "kept": 2.0, "broken": 1.0}, "kept_back_bonds": {"to": "As", "length_Å": [2.415, 2.453], "ICOHP_eV": [-5.4, -4.87], "ICOBI": [0.914, 0.824]}}, {"atoms": "1 lifted Ga, bonded to 2 H of the added atoms", "rise_Å": 2.89, "Bader_charge_e": [0.68, 1.04], "change_of_Löwdin_charge_e": -0.06, "back_bonds_an_atom": {"before": 3.0, "kept": 1.0, "broken": 2.0, "new": {"As": 1.0}}, "kept_back_bonds": {"to": "As", "length_Å": [2.417, 2.54], "ICOHP_eV": [-5.55, -3.97], "ICOBI": [0.986, 0.676]}}, {"atoms": "1 lifted Ga, bonded to 3 H of the added atoms", "rise_Å": 3.05, "Bader_charge_e": [0.68, 1.06], "change_of_Löwdin_charge_e": 0.01, "back_bonds_an_atom": {"before": 3.0, "kept": 1.0, "broken": 2.0}, "kept_back_bonds": {"to": "As", "length_Å": [2.417, 2.495], "ICOHP_eV": [-5.55, -4.5], "ICOBI": [0.986, 0.765]}}], "broken_back_bonds_in_the_cell": 8}, "levels_eV": {"about": "The edges are the highest filled and lowest empty levels on the mesh, from the vacuum over the top face. The whole slab's are often states of its untreated back, so the upper half's take only levels with a third or more of their weight above about the starting slab's middle, and can jump by 1 eV or more as a level crosses that share. They are a thin slab's, which may be surface states, and aren't the bulk's ionisation energy or electron affinity.", "edges": {"r²SCAN+rVV10": {"before": {"whole_slab": [-5.17, -4.08], "upper_half": [-5.17, -4.08]}, "after": {"whole_slab": [-4.5, -3.2], "upper_half": [-4.83, -2.5]}}, "HSE06": {"before": {"whole_slab": [-5.33, -3.91], "upper_half": [-5.33, -3.91]}, "after": {"whole_slab": [-4.71, -3.04], "upper_half": [-5.06, -2.29]}}}, "rise_of_the_vacuum_level_over_the_held_atoms'_potential": {"r²SCAN+rVV10": -0.74, "RPBE": -0.6, "rev-vdW-DF2": -0.65, "HSE06": -0.69}}, "other_structures": {"others_that_r²SCAN+rVV10_relaxed_to_within_0.01_to_0.2_eV_a_cell": 6, "some_with_other_sites_or_bonds (which needn't be the next lowest)": [{"r²SCAN+rVV10_energy_above_this_one_eV_a_cell": 0.29, "added_atoms": "10 H bonded to 1 Ga; 9 H bonded to 1 As; 2 H bonded to 1 As, with at least one of those over 0.6 Å above it; 2 H bonded to 1 Ga, with at least one of those over 0.6 Å above it; 1 H bonded to 2 Ga, with at least one of those over 0.6 Å above it. Broken bonds of the surface's own: 9. New ones: 2."}]}, "structure": {"about": "Relaxed in r²SCAN+rVV10, in Cartesian Å, and without its 36 deepest atoms.", "cell": [[11.98, 0.0, 0.0], [0.0, 11.295, 0.0], [0.0, 0.0, 28.0]], "added": ["H 1.28 5.23 15.22", "H 0.33 6.69 13.80", "H 4.44 6.12 13.77", "H 10.31 3.59 13.65", "H 2.94 9.16 13.31", "H 0.58 2.45 12.50", "H 1.30 8.63 11.82", "H 7.95 10.33 11.61", "H 7.99 4.68 11.55", "H 11.23 9.86 11.46", "H 3.40 4.98 11.45", "H 11.17 4.32 11.37", "H 9.87 2.15 11.34", "H 9.98 7.84 11.32", "H 6.40 2.49 11.28", "H 6.54 8.11 11.18", "H 3.44 9.12 11.08", "H 1.11 6.01 10.96", "H 1.26 0.26 10.94", "H 4.86 0.97 10.58", "H 2.08 1.87 9.58", "H 2.06 7.47 9.48", "H 4.03 5.04 9.34", "H 3.93 10.65 9.32"], "others": ["As 1.13 5.42 13.73", "Ga 11.62 3.63 12.84", "Ga 3.37 5.89 12.68", "As 2.74 8.28 12.10", "Ga 11.88 10.94 10.53", "As 5.84 7.04 10.35", "Ga 7.83 5.63 10.32", "Ga 8.06 11.14 10.30", "Ga 11.81 5.48 10.28", "As 6.20 1.51 10.16", "As 10.03 1.26 10.12", "As 9.90 6.96 10.10", "Ga 6.05 8.35 8.32", "Ga 1.98 2.73 8.30", "As 0.02 9.88 8.29", "As 8.00 4.26 8.26", "As 7.98 9.85 8.24", "As 0.01 4.19 8.24", "Ga 1.96 8.40 8.23", "Ga 9.98 2.80 8.20", "Ga 10.02 8.48 8.18", "Ga 6.02 2.88 8.11", "As 3.96 4.17 8.11", "As 4.01 9.76 8.11"]}, "run_times": ["r²SCAN+rVV10 relaxation of the starting surface in our DFT code, with other functionals' single points (60 atoms): 781 s on 16 vCPUs (AMD EPYC).", "r²SCAN+rVV10 relaxations of a gas in our DFT code, with other functionals' single points, 6 runs (1 to 4 atoms): 29 to 657 s each on 8 vCPUs (AMD EPYC).", "relaxations with the treatment undone, on the learned potential PET-MAD-S (1.6): 39 s on 16 vCPUs (Intel Xeon).", "r²SCAN+rVV10 relaxations of the surfaces that products leave behind, in our DFT code, with other functionals' single points, 2 runs (59 to 81 atoms): 2,454 to 10,647 s each on 16 vCPUs (AMD EPYC, Intel Xeon).", "HSE06 single points in our DFT code, from r²SCAN+rVV10's states (60 atoms): 89 s on one H200.", "basin hopping on the learned potentials PET-MAD-XS and PET-MAD-S (1.6), 2 runs (84 atoms): 2,123 to 2,814 s each on 16 vCPUs (AMD EPYC, Intel Xeon).", "random changes to structures, with no calculation, 2 runs: 6 s each on 4 vCPUs (AMD EPYC).", "relaxations with a learned potential, and not DFT, 5 runs (84 atoms): 2 to 34 s each on one shared H100.", "r²SCAN+rVV10 relaxations of a coverage's candidates in our DFT code, with other functionals' single points (84 atoms): 9,443 s on 16 vCPUs (Intel Xeon).", "HSE06 single points in our DFT code, from r²SCAN+rVV10's states (84 atoms): 194 s on one H100.", "a look for atoms to remove, on the learned potential PET-MAD-S (1.6): 70 s on 16 vCPUs (AMD EPYC 9755)."]}